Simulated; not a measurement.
{"formula": "Sc6Cu5Au", "space_group": "Cmmm", "property": "Bader charges", "method": {"name": "r²SCAN, with Bader's analysis of the density", "program": "our DFT code", "known_error": "In our tests on over 100 crystals, our DFT code's and VASP's mean charges of an element differed by 0.01 e in the median, and by about 0.3 e at most, in perchlorates, where our DFT code's match a calculation with all the electrons."}, "notes": ["Sites are numbered by element in the order of the structure's list, and are given only where an element's atoms differ by 0.05 e or more.", "A Bader charge is not an oxidation state: in a salt it's usually smaller, and in an alloy it also counts how the atoms share the space.", "Our own script averages the atoms' charges, and gives any maximum of the density on a bond between two like atoms of a non-metal or metalloid to those atoms.", "Electrons between the atoms, as in an electride, count as an atom's unless the density has a maximum there.", "The values leave out spin–orbit coupling."], "structure": {"cell": {"a": 4.606, "b": 13.813, "c": 6.555}, "sites": [["Sc", "4k", 0, 0, 0.2441], ["Sc", "8n", 0, 0.3305, 0.2464], ["Cu", "2b", 0.5, 0, 0], ["Cu", "4i", 0, 0.1629, 0], ["Cu", "4j", 0, 0.1684, 0.5], ["Au", "2c", 0.5, 0, 0.5]], "relaxed_in": "r²SCAN", "starting_structure": "a calculated one from the Alexandria database"}, "values": {"mean_charges_e": {"Sc": 1.52, "Cu": -1.42, "Au": -2.02}, "charges_of_unlike_sites_e": {"Cu1": -1.35, "Cu2": -1.55, "Cu3": -1.33}, "mean_basin_volumes_Å3": {"Sc": 11.5, "Cu": 22.2, "Au": 28.8}}, "ground_state": {"method": "r²SCAN", "program": "our DFT code", "energy_above_hull_meV_per_atom": 5, "magnetic_order": "none"}, "run_times": {"this_property": ["Our DFT code, r²SCAN single point with Bader charges (12 atoms, 432 k-points): 15 s on 16 vCPUs (AMD EPYC)."]}}